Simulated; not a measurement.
{"formula": "Ba8In8O19", "space_group": "Cm", "property": "doping limits", "method": {"name": "r²SCAN supercells of the charged native defects, at one k-point, corrected for their size, and set against HSE06's band edges", "program": "VASP 6.6.1, with our DFT code for the band edges and the permittivity, and pydefect 0.10.1 for the correction", "known_error": "Where two crystals' limits differed by 0.75 eV or more, the one with the lower value had reached the higher measured carrier density in 26 of 26 p-type pairs, mostly against three oxides, and 36 of 47 n-type ones, and in wide gaps the limits can be too hopeful by 0.7 eV or more."}, "notes": ["A limit is the Fermi level at which the first of these native defects costs nothing, and says nothing of whether a dopant dissolves or is shallow.", "The remaining notes are on the crystal's structure and ground state.", "The gap of an oxide of Zn, Cd, In or tetravalent Sn in r²SCAN is often half the real one."], "caution": "Some of these results are doubtful; see the notes after them.", "structure": {"cell": {"a": 8.632, "b": 16.593, "c": 8.498, "beta": 91.66}, "sites": [["Ba", "4b", 0, 0.1372, 0], ["Ba", "4b", -0.0008, 0.36, 0.5024], ["Ba", "4b", 0.0183, 0.3614, 0.9884], ["Ba", "4b", 0.0235, 0.1454, 0.4871], ["In", "2a", 0.2398, 0, 0.7801], ["In", "2a", 0.3007, 0, 0.2261], ["In", "2a", 0.7503, 0, 0.3308], ["In", "2a", 0.8013, 0, 0.6852], ["In", "4b", 0.2585, 0.2526, 0.2419], ["In", "4b", 0.2576, 0.2527, 0.7441], ["O", "2a", 0.0053, 0, 0.8278], ["O", "2a", 0.365, 0, 0.9926], ["O", "2a", 0.5077, 0, 0.3554], ["O", "4b", 0.0074, 0.2412, 0.7469], ["O", "4b", 0.008, 0.2595, 0.2471], ["O", "4b", 0.2162, 0.1133, 0.2605], ["O", "4b", 0.2198, 0.3883, 0.7602], ["O", "4b", 0.2604, 0.2583, 0.4926], ["O", "4b", 0.2619, 0.243, 0.9933], ["O", "4b", 0.275, 0.1144, 0.702], ["O", "4b", 0.2832, 0.39, 0.2181]], "relaxed_in": "r²SCAN", "starting_structure": "a calculated one from the Materials Project"}, "values": {"host_band_gap_eV": 2.51, "p_type_limit_above_valence_band_eV": null, "n_type_limit_below_conduction_band_eV": 0.13, "growth_for_these_limits": "the only one that competing phases leave"}, "ground_state": {"method": "r²SCAN", "program": "our DFT code", "energy_above_hull_meV_per_atom": 15, "magnetic_order": "none"}, "notes_on_the_results": {"notes": ["The limits are from vacancies of Ba, In and O; interstitial Ba, In and O; the antisites Ba on In, Ba on O, In on Ba, In on O, O on Ba and O on In. Of the sites of Ba, In and O, only three each were calculated. Net charges are in brackets, with any spin. The elements' usual charges are no guide here, so each is taken with its electrons paired at growing charges of both signs, up to one that is too great for it, and beyond 4 only as far as its ions' full charges lead. One that involves only Ba keeps its usual charge, though. Unpaired electrons are tried where one of those states has a level for them. A listed state needn't be the defect's stable one anywhere in the gap, and at a high charge may include carriers that the host traps beside it. A defect that rebuilds its bonds in a way that wasn't calculated may cost less, which would make a limit too hopeful. The supercell has 105 atoms, and its images lie 12.3 Å apart. There, at one mean-value k-point, away from Γ, VASP relaxed 227 defect structures with PBEsol, and then, with r²SCAN, each defect's best at each charge that it held. A relaxation stops, often at its first step in the second functional, once it is predicted to gain under 4 meV more in the first or 8 meV in the second, and that gain is counted. One that runs out of steps may have up to 50 meV left. The size correction (after Kumagai and Oba) uses a static permittivity of 13.6 to 19.7 by axis.", "Aligned by the mean electrostatic potential, HSE06's valence-band top lies 0.45 eV below r²SCAN's, and its conduction-band bottom 0.21 eV above r²SCAN's, whose gap is 1.85 eV with the supercell's settings. The chemical potentials are bounded by the crystal's competing phases, calculated in our DFT code with r²SCAN at 0 K, and by O₂ at 1000 K and 1 bar, with free energies from CODATA and the NIST-JANAF tables. Any lower form of its own formula is ignored. These energies put the crystal 15 meV per atom above its competing phases of other formulas, which is within the functional's error, so it is taken as level with them, which narrows the chemical potentials' range or fixes them.", "p-type limit: not settled, since the whole cell rearranged around one form of interstitial O (4+), which might pin first. The structures that did settle put it at 1.06 eV or more, counted from the valence-band top into the gap. With the Fermi level at that value, the O vacancy (2+) costs nothing. This is with chemical potentials, counted from the elements at 0 K, of −2.52 eV for Ba, −0.01 eV for In and −3.16 eV for O, in equilibrium with solid BaIn₇ (structure by analogy), solid Ba₃In₂O₆ from the Materials Project and solid BaIn₂O₄ from OQMD. The limit depends on how stable solid BaIn₇ and solid BaIn₂O₄ really are, for which only a predicted structure was used.", "In that growth, with the Fermi level at the valence-band top, the formation energies, in the order in which the donors would pin it, are −2.12 eV for the O vacancy (2+), −3.09 eV for interstitial In (3+), −1.63 eV for interstitial Ba (2+), −3.20 eV for the O vacancy (4+), −2.73 eV for Ba on O (4+), −1.93 eV for Ba on O (3+, spin 1/2), −1.87 eV for In on Ba (3+), −0.60 eV for In on Ba (+), −1.08 eV for interstitial O (2+), −0.50 eV for the O vacancy (+, spin 1/2), −1.36 eV for In on O (3+), −1.98 eV for In on O (5+), −0.70 eV for Ba on O (2+), −0.02 eV for Ba on In (3+), 0.21 eV for interstitial O (5+, spin 1/2), 0.18 eV for interstitial O (4+), 0.13 eV for In on O (2+, spin 1/2), 0.27 eV for interstitial O (+, spin 1/2), 0.28 eV for interstitial In (+), 0.66 eV for Ba on In (2+, spin 1/2), 1.72 eV for the In vacancy (3+), 5.47 eV for O on Ba (5+, spin 1/2), 1.20 eV for In on O (+), 1.22 eV for Ba on In (+), 5.40 eV for O on Ba (4+), 5.71 eV for O on In (3+), 5.19 eV for O on Ba (2+), 6.60 eV for O on In (2+, spin 1/2), 3.64 eV for the In vacancy (+) and 7.03 eV for O on In (+). Where a defect costs more at a greater charge, by these energies it never takes that charge with the Fermi level in the gap. Around the O vacancy (2+), its 2 nearest In (at first 2.14 Å away) move about 0.15 Å outwards.", "n-type limit: 0.13 eV, counted from the conduction-band bottom into the gap. With the Fermi level there, interstitial O (2−) costs nothing. The mean of this limit and that from DD-RSH-CAM's edge is too near zero to tell whether n-type doping is hindered. This is in the same growth. The limit depends on how stable solid BaIn₇ and solid BaIn₂O₄ really are, for which only a predicted structure was used.", "In that growth, with the Fermi level at the conduction-band bottom, the formation energies, in the order in which the acceptors would pin it, are −0.26 eV for interstitial O (2−), 1.34 eV for O on Ba (4−), 0.34 eV for interstitial O (−, spin 1/2), 1.05 eV for O on In (3−), 1.48 eV for the In vacancy (3−), 2.97 eV for O on In (5−), 1.60 eV for the Ba vacancy (2−), 1.91 eV for the In vacancy (2−, spin 1/2), 2.90 eV for In on O (3−), 2.49 eV for In on O (2−, spin 1/2), 1.45 eV for Ba on In (−), 1.60 eV for In on Ba (−), 2.75 eV for the In vacancy (−), 5.57 eV for O on Ba (2−), 2.90 eV for In on O (−), 3.12 eV for interstitial In (−), 3.16 eV for the Ba vacancy (−, spin 1/2) and 4.90 eV for O on In (−). Where a defect costs more at a greater charge, by these energies it never takes that charge with the Fermi level in the gap. For a lower form of O on In (−) there is only a rough estimate from PBEsol, by which it would pin the Fermi level later. Interstitial O (2−) has 2 In at 2.14 to 2.25 Å and 2 Ba at 2.52 Å.", "HSE06 often falls short in a gap this wide. DD-RSH-CAM, a hybrid whose exact exchange follows the crystal's screening in r²SCAN, puts the band edges 3.4 eV apart, by our DFT code and without spin–orbit coupling. In oxides that is often 0.5 eV or more too wide. With its edges in place of HSE06's, the same defects would give an n-type limit of 0.46 eV. In our tests on four oxides and nitrides, published n-type limits lay within about 0.2 eV of DD-RSH-CAM's, and three p-type ones between the two hybrids'.", "The In vacancy (2+), the In vacancy (4+), the O vacancy (3+), interstitial O (3+), In on Ba (2+), In on O (4+), O on Ba (3+), O on Ba (+), O on In (4+) and O on In (2−) are left out, since each doesn't hold that charge here, and takes electrons from the valence band or from distant atoms. Interstitial In (2+), the O vacancy (2−), the O vacancy (−), interstitial In (3−), interstitial In (2−), interstitial O (4−), interstitial O (3−), Ba on In (3−), Ba on In (2−), Ba on O (2−), Ba on O (−), In on Ba (3−), In on Ba (2−) and O on In (4−) are left out, since each doesn't hold that charge here, and gives electrons to the conduction band or to distant atoms. Whether a defect holds a charge was tested only in PBEsol or r²SCAN, so a state that is left out might be held with the Fermi level between r²SCAN's band edge and HSE06's. The n-type limit lies beyond r²SCAN's own band edge, so such a state could pin the Fermi level sooner. One of the runs for O on Ba (4−) gave no usable energy, so a cheaper form may have been missed. A hole or an electron in a wide orbital that is made of a band's own states is taken to move with that band's edge from r²SCAN to HSE06. The formation energies above include that change, which is 0.42 eV for In on O (3−) and 0.21 eV for In on O (2−, spin 1/2)."]}, "run_times": {"this_property": ["Our DFT code, r²SCAN single point (35 atoms, 16 k-points): 36 s on 4 vCPUs (AMD EPYC).", "Our DFT code, HSE06 single point with band energies (35 atoms, 3×3×3 k-mesh, bands at 3 k-points): 5.3 min on 32 vCPUs (AMD EPYC).", "Our DFT code, r²SCAN single point with band energies (35 atoms, 32 k-points, bands at 4 k-points): 23 s on 16 vCPUs (AMD EPYC).", "Our DFT code, r²SCAN DFPT Γ-point phonons, permittivity and Born charges with their ground state (35 atoms, 32 k-points, further k-points of its own for the field's response): 4.5 min on 16 vCPUs (AMD EPYC).", "pydefect, finite-size charge corrections, 275 runs: 2 to 4 s each on 4 vCPUs, summing to 12 min.", "Our DFT code, r²SCAN DFPT permittivity and Born charges with their ground state (35 atoms, 32 k-points, further k-points of its own for the field's response): 84 s on 16 vCPUs (AMD EPYC).", "Our DFT code, RPA@r²SCAN dielectric matrix at one q-point with its ground state (35 atoms, 1 k-point, 2,538 empty bands, 100 eV screening cutoff): 79 s on 16 vCPUs (AMD EPYC).", "Our DFT code, DD-RSH-CAM single point (35 atoms, 3×3×3 k-mesh): 6.5 min on 32 vCPUs (AMD EPYC).", "Our DFT code, DD-RSH-CAM's screened stand-in single point with band energies (35 atoms, 3×3×3 k-mesh, bands at 3 k-points): 8.0 min on 32 vCPUs (AMD EPYC).", "Its runs, timed or not, include those on the perfect crystal, and any on an element, but not those behind its hull of competing phases."]}}